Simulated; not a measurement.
{"formula": "Ba6Pd2Ge", "space_group": "Fmmm", "property": "relaxed structure and formation energy", "method": {"name": "r²SCAN+rVV10", "program": "dft", "known_error": "On layered crystals in our tests, it missed measured formation enthalpies by 0.08 eV per atom and volumes by 1.9% on average. Its competing phases and elements may have used any of our builds. Put on one zero, their energies agreed within 0.13 meV per atom in nine of ten, but about one magnetic run in fifty ended in another state."}, "notes": ["A learned potential took the relaxation's first steps, and DFT finished it. No distortion of lower symmetry was looked for, except any that an order of spins or orbitals brings, so the crystal may be unstable against one.", "In our tests the cohesive energies of 22 transition metals missed by 0.4 eV per atom on average, and a compound carries its elements' errors in proportion.", "The states at the Fermi level are averaged over about 0.1 eV.", "A label such as Ba1 counts that element's sites, in the structure's order."], "structure": {"cell": {"a": 5.632, "b": 15.485, "c": 16.772}, "sites": [["Ba", "8h", 0, 0.3805, 0], ["Ba", "16m", 0, 0.1164, 0.1691], ["Pd", "8i", 0, 0, 0.3365], ["Ge", "4a", 0, 0, 0]], "relaxed_in": "r²SCAN+rVV10", "before_relaxation": {"source": "a calculated one from the Alexandria database", "space_group": "Fmmm", "cell": {"a": 5.704, "b": 15.523, "c": 17.05}, "sites": [["Ba", "8h", 0, 0.3785, 0], ["Ba", "16m", 0, 0.1186, 0.168], ["Pd", "8i", 0, 0, 0.3365], ["Ge", "4a", 0, 0, 0]]}}, "values": {"formation_energy_eV_per_atom": -0.428, "cohesive_energy_eV_per_atom": 3.35, "band_gap_eV": 0.0, "states_at_fermi_level_per_eV_per_atom": 0.34, "unenhanced_sommerfeld_coefficient_mJ_per_K2_per_mol_of_atoms": 0.81, "density_g_per_cm3": 5.04, "volume_Å3_per_atom": 40.63, "magnetic_order": "antiferromagnetic", "kind_of_order_is_decided_in_this_method": true, "net_moment_μB_per_formula_unit": 0.0, "dimensions_of_bonding": 2, "is_polar": false, "nearest_neighbours_Å": {"Ba–Pd": 3.31, "Ba–Ge": 3.36}, "neighbours": {"Ba1": "2 Pd at 3.31 Å, 2 Ge at 3.37 Å and 5 Ba (1 at 3.70 and 4 at 4.00 Å)", "Ba2": "3 Pd at 3.34 Å, 1 Ge at 3.36 Å and 5 Ba (1 at 3.60, 2 at 3.91 and 2 at 4.00 Å)", "Pd": "8 Ba (2 at 3.31 and 6 at 3.34 Å) [cube]", "Ge": "8 Ba (4 at 3.36 and 4 at 3.37 Å) [cube]"}, "shortest_distances_of_other_pairs_Å": {"Pd–Ge": 3.93}, "energy_above_hull_meV_per_atom": null}, "notes_on_the_results": {"notes": ["The energy above the hull has no value, since the competing phases weren't searched for spins that no one atom holds, which could lower them too. Nor were the elements, so the formation energy may be too low. The crystal's state without spin lies at least 77 meV per atom above the hull, by our list of measured and predicted phases in the same method, and perhaps much more.", "The strongest bonds, judged by their lengths, form layers, and the shortest contact between those is Ba–Ba at 4.93 Å.", "The formation energy is relative to bcc Ba, fcc Pd (ferromagnetic in r²SCAN+rVV10, unlike the real metal; the moments lower that metal by about 10 meV per Pd atom) and diamond Ge.", "The spin density's absolute value adds up to 1.57 μB per formula unit, and the moments within atomic spheres, without their signs, to 0.12. Before it's relaxed, this state lies 7.5 meV per atom below the one without spin. DFT often gives a metal weak moments that the real one lacks, so this one's may not be real.", "The lowest ferrimagnetic state lies 5.5 meV per atom above this one, with the full k-points and before either is relaxed."]}, "run_times": {"relaxation_and_ground_state": ["The learned potential PET-MAD, first guess at the structure, which DFT may not use (9 atoms): 15 s on 4 vCPUs (AMD EPYC).", "r²SCAN+rVV10 single point, 3 runs (9 atoms): from 11 s (81 k-points, light settings) to 2.5 min (24 k-points, spin-polarised) on 4 vCPUs, summing to 3.2 min.", "r²SCAN+rVV10 relaxation, 2 runs (9 atoms): 14 s (324 k-points, 2 steps) and 17 s (160 k-points, 7 steps) on 16 vCPUs (AMD EPYC).", "r²SCAN+rVV10 single point, 20 runs: from 9 s (9 atoms, 80 k-points, light settings) to 5.4 min (9 atoms, 648 k-points, spin-polarised) on 4 vCPUs (Intel Xeon), summing to 32 min.", "r²SCAN+rVV10 relaxation (18 atoms, 160 k-points, spin-polarised, 4 steps): 60 s on 16 vCPUs (Intel Xeon).", "r²SCAN+rVV10 single point with band energies (18 atoms, 160 k-points, bands at 72 k-points, spin-polarised): 3.1 min on 16 vCPUs (Intel Xeon).", "Together these used 3.6 vCPU-hours."]}}